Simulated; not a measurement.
{"material": "amorphous SiO₂/largely crystalline HfO₂ with an oxide layer of 75% Tc and 25% Zr", "family": "dipole layers between amorphous silica and largely crystalline hafnia", "design": {"dopant": "Tc", "codopant": "Zr", "share": 25}, "added_cations_1e14_per_cm2": {"Tc": 5.44, "Zr": 1.81}, "method": "Learned potentials made this structure. NEP89 quenched the two films, and PET-MAD relaxed them, and then, with every mass set to 25 u, melted the middle of the stack at 5000 K, held it at 3200 K for 4.5 ps, cooled it to 1400 K in 9 ps and then to 100 K, and relaxed it. r²SCAN at 500 eV (PAW, Γ point, dipole correction) then relaxed it for up to 12 steps, towards 0.12 eV/Å. Atoms tagged 0 stayed where the potentials put them, and those tagged 2 moved as one body. The undoped stacks' and crystalline oxides' values were calculated beforehand in the DFT code, with the same PAW files. A threshold shift is the vacuum step of a blank, which is the same stack with a layer of HfO₂, less this stack's. In trials with Tc alone, no chain of bonds joined the silica to the hafnia in 8 of 11 cells. The shift of such a cell is that of two separate faces with the oxide between them, and not of a bonded gate stack.", "check_against_measurements": "This method missed its check: for six elements, differences between mean shifts were 0.32 V off, where 0.25 was allowed and predicting no change gives 0.44. That supports a large change's direction, and not its size. The other quantities are unchecked. No measured shift was compared for Tc. No measured shift was compared for Zr.", "limits": "There is no silicon channel, gate metal or fixed charge, and the layer was put at the interface by hand. The potentials have no explicit long-range electrostatics. PET-MAD's energies favour large dipoles more than r²SCAN's do, so it probably exaggerates differences between layers. The slab's free faces can set its gap. The melt's height is fixed by an assumed volume for each oxide, which the added thickness mostly repeats.", "note": "This is one small glass. Its step scatters from glass to glass by 0.6 to 1.2 V, depending on the layer, so only the mean of many is a prediction. A state's shares are as the DFT code divides it among the atoms, and another division would give other shares.", "zero_of_the_shifts": "The blank only adds HfO₂ to HfO₂, which should shift nothing, yet its vacuum step lies 0.26 ± 0.05 V from that of the stack with no layer, for an unknown cause. So the zero of these shifts is unsure by about that much, and those from the blank were mostly more negative than the measured ones. This layer's mean shift is negative from the blank and positive from the stack with no layer, so the calculation doesn't show which way it moves a threshold.", "left_out_of_the_mean_because": "the gap was under 0.2 eV", "r2SCAN": {"vacuum_step_hafnia_less_silica_eV": -0.301, "slab_gap_eV": 0.054, "highest_filled_state_shares": {"O": 0.95, "Si": 0.0, "Hf": 0.05, "Tc": 0.0, "Zr": 0.0}, "lowest_empty_state_shares": {"O": 0.48, "Si": 0.02, "Hf": 0.0, "Tc": 0.49, "Zr": 0.0}, "threshold_shift_V": -0.976, "largest_force_left_eV_per_angstrom": 0.665, "dopants": {"Tc": {"effective_coordination_number": 4.28, "oxygen_bond_angstrom": 1.763, "share_of_its_oxygens_on_Si": 0.17, "share_of_its_oxygens_on_Hf": 0.41}, "Zr": {"effective_coordination_number": 5.42, "oxygen_bond_angstrom": 2.072, "share_of_its_oxygens_on_Si": 0.17, "share_of_its_oxygens_on_Hf": 0.33}}, "Si_O_Si_bridges": 44, "oxygens_on_one_Si": 8, "O_O_bonds": 0}, "structure_from_the_learned_potentials": {"cell_angstrom": [10.5, 10.5, 32.0], "elements": "O O O O O O Si O Si Si Si O O O O O Si Si Si O O O O O O Si Si Si O O O Si O O O O Si O O O O Si O O O O Si Si O O Si Si O O Si O O O O O Si Si Si Si O O O Si O O O Si O O Hf O O Hf Hf Hf O O O Hf O O O O Hf O O O Hf O O Hf O O O O Hf O Hf O O Hf O O O O O O Hf Hf Hf O Hf Hf O O O Hf Hf O Hf O O O Hf O Hf O O O O O O O O Hf Hf O O Hf O O O O Tc O Tc O Tc O O O O O O Zr O O O Tc Zr O Tc Tc O O O O O O O O O", "tags": "010001100100101110101101100111011110100001101111011100001100000110101010222211121121122122122121222111221222211122111111122211121211212121222211111111111111111111111111111111111", "positions_angstrom": [[2.609, 7.785, 8.395], [4.681, 6.001, 11.6], [5.663, 5.964, 8.612], [4.306, 8.141, 6.446], [8.296, 1.01, 6.283], [8.882, 8.848, 11.746], [7.885, 2.19, 12.969], [8.242, 5.737, 7.607], [5.286, 4.387, 8.545], [8.983, 4.447, 11.443], [10.488, 8.053, 6.56], [6.395, 3.799, 7.536], [0.528, 0.376, 15.34], [2.153, 3.563, 5.826], [5.359, 3.645, 9.984], [1.25, 9.813, 9.585], [3.566, 2.555, 13.647], [8.825, 5.439, 6.12], [1.273, 8.223, 9.21], [3.838, 4.085, 7.883], [6.666, 2.297, 11.897], [10.009, 1.394, 19.246], [0.274, 1.742, 6.116], [7.464, 5.061, 11.502], [7.444, 4.816, 19.225], [6.728, 1.001, 6.613], [0.624, 3.317, 6.361], [6.27, 5.94, 12.174], [7.826, 7.194, 9.796], [9.688, 0.59, 10.801], [6.477, 1.127, 8.241], [5.86, 0.107, 9.384], [1.429, 4.671, 10.217], [6.845, 9.638, 10.271], [8.66, 6.914, 17.947], [6.797, 8.0, 7.63], [0.504, 3.547, 9.499], [1.538, 8.068, 6.042], [9.853, 0.628, 8.311], [2.889, 5.972, 6.371], [6.051, 10.086, 6.189], [1.058, 5.89, 11.231], [1.046, 2.038, 9.798], [4.785, 4.361, 5.466], [0.457, 10.231, 12.884], [3.196, 4.168, 14.025], [1.629, 0.115, 13.978], [0.271, 0.618, 9.63], [9.567, 6.902, 5.822], [9.288, 8.698, 15.009], [9.51, 10.294, 12.182], [7.561, 8.329, 10.954], [9.976, 4.324, 5.791], [4.895, 9.647, 8.511], [7.15, 6.618, 8.424], [6.222, 2.207, 5.629], [4.042, 2.718, 12.092], [1.109, 7.342, 10.54], [7.487, 4.775, 5.357], [0.604, 3.731, 7.915], [3.409, 4.463, 6.349], [5.507, 8.925, 7.192], [6.265, 3.812, 5.916], [5.275, 2.447, 11.09], [4.995, 1.03, 10.366], [0.049, 7.833, 8.212], [9.055, 3.203, 12.463], [2.859, 7.511, 6.811], [9.465, 3.856, 9.992], [9.984, 9.557, 6.211], [8.448, 0.663, 13.056], [9.77, 0.587, 6.704], [8.78, 3.483, 24.629], [1.787, 8.734, 24.636], [7.03, 10.148, 25.114], [3.53, 1.088, 26.643], [0.082, 4.682, 23.038], [4.59, 8.196, 19.682], [10.387, 0.673, 21.093], [5.282, 2.235, 26.217], [10.388, 7.244, 22.665], [5.573, 1.708, 21.629], [3.536, 8.779, 26.594], [1.747, 8.72, 22.295], [7.169, 0.883, 19.134], [1.784, 6.012, 24.826], [7.033, 6.339, 26.638], [3.844, 1.378, 19.288], [7.032, 4.898, 25.112], [1.783, 3.484, 24.631], [9.437, 4.599, 20.923], [5.285, 3.481, 24.63], [3.532, 10.147, 25.117], [2.781, 0.997, 16.79], [8.782, 8.732, 24.632], [6.932, 0.35, 21.079], [0.034, 6.339, 26.64], [5.281, 0.761, 24.828], [7.033, 1.089, 26.638], [2.978, 9.189, 20.695], [3.363, 5.502, 20.842], [5.261, 4.591, 20.934], [8.781, 2.236, 26.214], [3.534, 3.53, 26.588], [4.36, 9.492, 17.901], [1.784, 7.483, 26.218], [1.783, 0.762, 24.828], [0.032, 1.09, 26.641], [3.534, 6.337, 26.639], [1.957, 6.726, 21.815], [10.427, 2.11, 22.644], [3.473, 4.644, 22.894], [0.032, 10.149, 25.116], [3.533, 4.898, 25.112], [8.917, 3.477, 22.536], [7.274, 5.26, 16.218], [3.718, 0.538, 21.408], [8.337, 2.359, 19.069], [7.061, 4.334, 22.872], [1.518, 4.449, 21.002], [7.531, 3.046, 17.354], [5.283, 7.484, 26.214], [1.782, 2.235, 26.216], [0.032, 8.78, 26.592], [5.149, 3.42, 22.556], [7.318, 10.067, 22.944], [3.487, 2.158, 22.744], [8.782, 0.759, 24.826], [1.726, 3.085, 22.533], [5.281, 8.733, 24.629], [8.575, 8.462, 22.591], [8.636, 9.643, 20.766], [5.283, 6.01, 24.824], [0.042, 9.869, 22.892], [7.03, 8.781, 26.588], [3.255, 9.942, 23.019], [7.032, 3.532, 26.59], [0.436, 6.583, 19.713], [0.03, 3.531, 26.587], [0.032, 4.899, 25.113], [8.783, 7.484, 26.217], [8.783, 6.011, 24.826], [7.136, 7.177, 22.754], [6.625, 6.24, 21.11], [9.691, 4.458, 17.61], [4.646, 4.412, 16.562], [2.653, 9.512, 14.309], [3.136, 6.78, 19.285], [3.806, 5.707, 13.262], [7.481, 2.679, 14.429], [0.144, 5.969, 21.346], [8.855, 7.006, 20.886], [9.689, 9.944, 16.049], [2.422, 5.988, 16.792], [4.709, 6.991, 21.346], [10.065, 9.255, 17.624], [4.768, 2.269, 14.636], [3.774, 6.974, 14.299], [5.737, 5.248, 13.579], [9.598, 8.31, 19.482], [1.778, 1.322, 21.147], [5.003, 6.774, 17.754], [2.235, 1.635, 13.705], [8.203, 5.256, 17.689], [6.218, 3.182, 15.819], [3.452, 4.38, 18.952], [3.787, 5.53, 17.647], [4.128, 0.703, 17.73], [8.344, 0.419, 16.235], [5.483, 1.458, 16.971], [0.532, 9.211, 20.494], [2.171, 5.914, 12.392], [10.07, 5.599, 11.83], [6.561, 7.632, 19.74], [6.706, 7.506, 12.086], [8.318, 2.037, 21.201], [5.301, 9.879, 20.639]]}, "structure_after_r2SCAN": {"cell_angstrom": [10.5, 10.5, 32.0], "elements": "O O O O O O Si O Si Si Si O O O O O Si Si Si O O O O O O Si Si Si O O O Si O O O O Si O O O O Si O O O O Si Si O O Si Si O O Si O O O O O Si Si Si Si O O O Si O O O Si O O Hf O O Hf Hf Hf O O O Hf O O O O Hf O O O Hf O O Hf O O O O Hf O Hf O O Hf O O O O O O Hf Hf Hf O Hf Hf O O O Hf Hf O Hf O O O Hf O Hf O O O O O O O O Hf Hf O O Hf O O O O Tc O Tc O Tc O O O O O O Zr O O O Tc Zr O Tc Tc O O O O O O O O O", "tags": "010001100100101110101101100111011110100001101111011100001100000110101010222211121121122122122121222111221222211122111111122211121211212121222211111111111111111111111111111111111", "positions_angstrom": [[2.609, 7.785, 8.395], [4.672, 5.919, 11.596], [5.663, 5.964, 8.612], [4.306, 8.141, 6.446], [8.296, 1.01, 6.283], [8.883, 8.828, 11.735], [7.869, 2.176, 13.014], [8.242, 5.737, 7.607], [5.286, 4.387, 8.545], [8.994, 4.432, 11.49], [10.488, 8.053, 6.56], [6.395, 3.799, 7.536], [0.872, -0.031, 15.404], [2.153, 3.563, 5.826], [5.368, 3.635, 9.981], [1.247, 9.801, 9.587], [3.594, 2.418, 13.651], [8.825, 5.439, 6.12], [1.276, 8.214, 9.212], [3.838, 4.085, 7.883], [6.673, 2.336, 11.922], [10.244, 0.488, 19.17], [0.274, 1.742, 6.116], [7.481, 5.072, 11.536], [7.475, 4.47, 19.24], [6.728, 1.001, 6.613], [0.624, 3.317, 6.361], [6.258, 5.963, 12.136], [7.837, 7.184, 9.79], [9.708, 0.582, 10.808], [6.477, 1.127, 8.241], [5.868, 0.104, 9.379], [1.435, 4.656, 10.204], [6.876, 9.644, 10.24], [9.017, 6.27, 17.898], [6.797, 8.0, 7.63], [0.501, 3.531, 9.497], [1.538, 8.068, 6.042], [9.853, 0.628, 8.311], [2.889, 5.972, 6.371], [6.051, 10.086, 6.189], [1.076, 5.867, 11.217], [1.054, 2.027, 9.789], [4.785, 4.361, 5.466], [0.416, 10.185, 12.917], [3.272, 4.062, 14.073], [1.72, -0.036, 13.876], [0.274, 0.608, 9.626], [9.567, 6.902, 5.822], [9.31, 8.653, 15.029], [9.495, 10.276, 12.176], [7.564, 8.333, 10.93], [9.976, 4.324, 5.791], [4.895, 9.647, 8.511], [7.15, 6.618, 8.424], [6.222, 2.207, 5.629], [4.063, 2.704, 12.109], [1.138, 7.324, 10.547], [7.487, 4.775, 5.357], [0.604, 3.731, 7.915], [3.409, 4.463, 6.349], [5.507, 8.925, 7.192], [6.265, 3.812, 5.916], [5.297, 2.444, 11.092], [5.024, 1.021, 10.382], [0.049, 7.833, 8.212], [9.037, 3.218, 12.548], [2.859, 7.511, 6.811], [9.474, 3.82, 10.042], [9.984, 9.557, 6.211], [8.424, 0.645, 13.016], [9.77, 0.587, 6.704], [8.883, 2.707, 24.61], [1.89, 7.958, 24.617], [7.133, 9.372, 25.095], [3.633, 0.312, 26.624], [0.181, 3.885, 23.01], [4.599, 7.633, 19.566], [10.531, -0.061, 21.085], [5.385, 1.459, 26.198], [10.393, 6.356, 22.666], [5.782, 1.022, 21.702], [3.638, 8.003, 26.575], [1.906, 8.022, 22.292], [7.338, 0.012, 19.027], [1.886, 5.236, 24.807], [7.136, 5.563, 26.62], [4.053, 1.023, 19.474], [7.135, 4.122, 25.094], [1.886, 2.708, 24.613], [9.511, 3.943, 20.901], [5.388, 2.705, 24.611], [3.634, 9.371, 25.099], [2.681, 0.929, 17.098], [8.885, 7.956, 24.614], [7.054, -0.354, 21.032], [0.136, 5.563, 26.622], [5.384, -0.015, 24.81], [7.135, 0.313, 26.62], [3.072, 8.58, 20.676], [3.464, 4.838, 20.84], [5.355, 3.952, 20.918], [8.884, 1.46, 26.195], [3.636, 2.754, 26.569], [4.106, 9.19, 17.974], [1.887, 6.707, 26.2], [1.885, -0.014, 24.809], [0.134, 0.314, 26.622], [3.637, 5.561, 26.62], [2.047, 6.046, 21.815], [10.513, 1.356, 22.619], [3.542, 3.929, 22.835], [0.135, 9.373, 25.098], [3.635, 4.122, 25.094], [9.011, 2.722, 22.508], [7.459, 4.724, 16.291], [3.856, -0.127, 21.445], [8.548, 1.426, 18.883], [7.186, 3.562, 22.865], [1.593, 3.752, 20.976], [7.463, 2.55, 17.55], [5.386, 6.708, 26.196], [1.885, 1.459, 26.198], [0.134, 8.004, 26.573], [5.274, 2.743, 22.534], [7.414, 9.325, 22.889], [3.624, 1.466, 22.751], [8.885, -0.017, 24.807], [1.843, 2.354, 22.525], [5.383, 7.957, 24.611], [8.659, 7.754, 22.566], [8.794, 8.974, 20.751], [5.386, 5.234, 24.805], [0.163, 9.075, 22.867], [7.133, 8.005, 26.57], [3.397, 9.215, 23.01], [7.135, 2.756, 26.572], [0.553, 5.868, 19.72], [0.132, 2.755, 26.569], [0.135, 4.123, 25.095], [8.886, 6.708, 26.198], [8.886, 5.235, 24.808], [7.224, 6.479, 22.663], [6.655, 5.657, 20.976], [9.75, 3.615, 17.799], [4.784, 4.131, 16.624], [2.825, 9.387, 13.92], [3.095, 6.183, 19.279], [3.809, 5.595, 13.288], [7.449, 2.541, 14.498], [0.229, 5.229, 21.312], [8.93, 6.401, 20.777], [9.989, 9.661, 16.185], [2.288, 5.296, 16.708], [4.746, 6.391, 21.227], [10.385, 8.682, 17.575], [4.751, 2.087, 14.658], [3.65, 6.831, 14.349], [5.719, 5.369, 13.592], [9.754, 7.679, 19.445], [1.909, 0.627, 21.164], [4.625, 6.6, 17.538], [2.24, 1.538, 13.691], [8.376, 4.648, 17.764], [6.22, 2.802, 15.991], [3.481, 3.876, 18.889], [3.67, 5.131, 17.631], [4.069, 0.412, 17.864], [8.838, 0.329, 16.641], [5.427, 1.036, 16.987], [0.693, 8.455, 20.502], [2.224, 5.838, 12.388], [10.11, 5.574, 11.856], [6.544, 7.022, 19.57], [6.662, 7.528, 12.033], [8.487, 1.359, 21.003], [5.392, 9.269, 20.538]]}, "run_times": ["melt and quench of 2 cells with the learned potential PET-MAD, 64 runs (177 atoms): 2,389 to 5,946 s each on 4 vCPUs (AMD EPYC, Intel Xeon).", "r²SCAN relaxation, 128 runs (177 atoms): 175 to 1,146 s each on 16 vCPUs (AMD EPYC, Intel Xeon).", "HSE06 single point, 2 runs (177 atoms): 829 to 1,433 s each on 16 vCPUs (AMD EPYC, Intel Xeon)."]}